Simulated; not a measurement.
{"formula": "Ti3W2MoB4", "space_group": "Amm2", "property": "electric field gradients and quadrupole couplings", "method": {"name": "r²SCAN", "program": "dft", "known_error": "In our tests on 74 crystals, 83 quadrupole couplings of various elements lay typically 10% from the measured ones, and within 25% four times in five, though small ones can be far off."}, "notes": ["The gradients are for atoms at rest. Vzz is the tensor's principal value of largest size. A coupling is the size of eQVzz/h, for the isotope's tabulated quadrupole moment Q (Stone, IAEA, INDC(NDS)-0833, 2021). A site's number counts its element's sites in the structure's order.", "Spin–orbit coupling is left out, which can move the gradients at and beside W. In our tests it moved some heavy elements' by next to nothing, and Bi's in Bi₂Se₃ by over half.", "We haven't compared a gradient at W with measurement, so the known error doesn't cover it."], "caution": "Some of these results are doubtful; see the notes after them.", "structure": {"cell": {"a": 3.155, "b": 8.385, "c": 8.539}, "sites": [["Ti", "2a", 0, 0, 0], ["Ti", "4e", 0.5, 0.2496, 0.076], ["W", "4d", 0, 0.1766, 0.3264], ["Mo", "2a", 0, 0, 0.6465], ["B", "2b", 0.5, 0, 0.2163], ["B", "2b", 0.5, 0, 0.4349], ["B", "4e", 0.5, 0.1095, 0.8252]], "relaxed_in": "r²SCAN", "starting_structure": "a calculated one, made by putting other elements into a structure from the Materials Project or the Crystallography Open Database and relaxing it with the learned potential PET-OMat"}, "values": {"sites": {"Ti1": {"Vzz_1e21_V_per_m2": -1.37, "asymmetry": 0.39, "isotope": "49Ti", "quadrupole_coupling_size_MHz": 8.17, "highest_NQR_line_MHz": 1.72}, "Ti2": {"Vzz_1e21_V_per_m2": 1.55, "asymmetry": 0.24, "isotope": "49Ti", "quadrupole_coupling_size_MHz": 9.24, "highest_NQR_line_MHz": 1.97}, "W": {"Vzz_1e21_V_per_m2": -5.93, "asymmetry": 0.94}, "Mo": {"Vzz_1e21_V_per_m2": 2.3, "asymmetry": 0.53, "isotope": "95Mo", "quadrupole_coupling_size_MHz": 1.23, "highest_NQR_line_MHz": 0.351}, "B1": {"Vzz_1e21_V_per_m2": -0.14, "asymmetry": 0.38, "Vzz_axis": "along b", "isotope": "11B", "quadrupole_coupling_size_MHz": 0.135, "highest_NQR_line_MHz": 0.069}, "B2": {"Vzz_1e21_V_per_m2": -0.17, "asymmetry": 0.94, "Vzz_axis": "along b", "isotope": "11B", "quadrupole_coupling_size_MHz": 0.17, "highest_NQR_line_MHz": 0.097}, "B3": {"Vzz_1e21_V_per_m2": -0.13, "asymmetry": 0.37, "Vzz_axis": "at 78° to its shortest bond (to B)", "isotope": "11B", "quadrupole_coupling_size_MHz": 0.129, "highest_NQR_line_MHz": 0.066}}}, "ground_state": {"method": "r²SCAN", "program": "dft", "energy_above_hull_meV_per_atom": 41, "magnetic_order": "none"}, "notes_on_the_results": {"notes": ["By Löwdin's projections, B1's p orbital along the axis of Vzz holds 0.95 electrons, and the two across it 0.91 each on average; B2's p orbital along the axis of Vzz holds 0.94 electrons, and the two across it 0.89 each on average; B3's p orbital along the axis of Vzz holds 0.95 electrons, and the two across it 0.90 each on average. These counts move charge from anions to cations, so they compare only between sites with like neighbours, and to about 0.03 electron. In our tests an imbalance of under 0.2 electron followed the gradient poorly.", "At Ti1, Ti2, W and Mo, a coarser mesh of k-points may change the gradient by up to a quarter, or by 0.04 × 10²¹ V/m² where it is small.", "Where the asymmetry is near 1, Vzz's sign and axis say little."]}, "run_times": {"this_property": ["r²SCAN single point with electric field gradients, 2 runs (10 atoms): 16 s (1,620 k-points) and 30 s (3,528 k-points) on 16 vCPUs (AMD EPYC).", "r²SCAN single point (10 atoms, 800 k-points): 34 s on 4 vCPUs (AMD EPYC).", "Together these used 15 vCPU-minutes."]}}